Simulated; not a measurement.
{"step": "O–H → H on another O, sought towards the channel's middle, in a cell of charge +1", "site": "one of the stack's own O atoms", "place": "1.4 Å into the amorphous InGa₃Zn₂O₈ from interface 1, amorphous InGa₃Zn₂O₈ under amorphous HfO₂", "stack": "amorphous HfO₂ on amorphous InGa₃Zn₂O₈", "series": ["a proton's hop in amorphous InGa₃Zn₂O₈, towards the channel's middle, in a stack of amorphous HfO₂ on amorphous InGa₃Zn₂O₈, by its depth at interface 1, amorphous InGa₃Zn₂O₈ under amorphous HfO₂"], "model": "The clean cell has 260 atoms and is 11.0 × 11.0 Å in the plane. It repeats 14 Å of amorphous InGa₃Zn₂O₈ and 12 Å of amorphous HfO₂, with no vacuum. The periodic stack has 14 Å of amorphous InGa₃Zn₂O₈ and 12 Å of amorphous HfO₂, with two abrupt interfaces and no hydrogen. Both glasses were melted and quenched together, with walls to keep their cations from mixing, on the learned potential NEP89, and then annealed on the learned potential PET-MAD, while a restraint kept the layers from polarising along the normal. This one was chosen from 8 that r²SCAN relaxed, by their energies, gaps, built-in fields and odd coordinations. It was quenched as InGaZnO₄, and Ga then replaced half of the In, evenly in depth and on the sites with fewer neighbours. r²SCAN aged it by keeping whichever of 601 local disturbances lowered it, and relaxed its atoms and its period at a fixed area. The glass rearranged on that replacement, with atoms moving by up to 2.3 Å, so a site may have other neighbours than in the InGaZnO₄ stack. It is one model of many possible local structures.", "method": "Plane-wave PAW DFT in our DFT code, with waves that fade out about a cutoff of 510 eV and end at 561, the one k-point (¼, ¼, ¼) and 0.01 eV of Gaussian smearing. A model of springs sketched routes for this step, with its possible partners and the sides from which they meet. A learned potential followed those, and proposed 4 routes. The meta-GGA r²SCAN took a single point at each one's top, and relaxed the ends of the lowest 2, with all atoms free in a fixed lattice. It ran a climbing-image nudged elastic band of five inner images on 2 of them, and the one with about the lowest top is given, with a preference for the named bonds and for low ends. The screened hybrid HSE06 then relaxed that route's ends and band again. The values in the double range-separated hybrid HISS are single points on HSE06's structures. A charge's periodic images are removed by this study's own solution of Komsa and Pasquarello's model for layered dielectrics. A band edge is the bulk's in the same functional, lined up by the potential in its layer. Every functional's start, top and end were solved with a search for lower electronic states. This is one step at one site of one model, and another mechanism can be lower. The energies have no vibrations, tunnelling or temperature.", "known_errors": "Against 10 measured activation energies of H₂'s reaction with dangling bonds and of the H's loss, with zero-point terms, HSE06 was 0.35 eV off on average (16% of their size). That missed our marks, but beat predicting no change between like cases. The others' mean misses were: HISS 0.36 eV (17%), r²SCAN 0.39 eV (18%). At the Si and Ge of a channel, its barriers counted from H₂ in the gas were on average 0.33 eV too low (21%), and its energies to free an H atom 0.48 eV too high (18%). Some of the measured barriers count from H₂ dissolved in the oxide, which could move that first error by 0.1 eV (6%) either way. Those are all in Si, SiGe, SiC or SiO₂, and no other material's, passivant's or step's energy was checked. In 162 cases drawn at random, a wider search from another seed found a top over 0.1 eV lower in r²SCAN for 11, by up to 1.05 eV (65% of its barrier). In 124 cases, VASP's r²SCAN barrier on the same structures differed by 0.01 eV on average (0.9%).", "notes": ["In r²SCAN the program warned that an end may lie above its minimum, which would make the barrier from it too low.", "In r²SCAN another route's end, with the products placed otherwise, lies 0.31 eV under this one's, so the barrier from there is that much higher.", "The two paths differ in whether O109–Hf147 changes, so some of the functionals' spread may come from that."], "conventions": "The reaction energy is the end's less the start's. Each is this route's own local minimum, with the reactants or the products side by side, and their lowest form can lie well under it. Atoms keep their numbers in the clean stack, but for added ones and the site's own H, which follow those, and z runs across the layers. Each near atom is given in one periodic image, so a bond may cross the cell's edge. An IAO charge is an atom's charge in our DFT code's intrinsic atomic orbitals. This thin cell's gap is wider than the bulk's, so it can hold a carrier on atoms that it would leave in a thick layer.", "bonds_in_HSE06": {"broken": ["O213–H261"], "formed": ["Ga21–O213", "O104–H261"]}, "barrier_eV": {"HSE06": 0.13, "HISS": 0.19, "r²SCAN": 0.04}, "reverse_barrier_eV": {"HSE06": 0.18, "HISS": 0.21, "r²SCAN": 0.19}, "reaction_energy_eV": {"HSE06": -0.05, "HISS": -0.02, "r²SCAN": -0.15}, "agreement_of_the_functionals": {"spread_of_the_barrier": "0.15 eV, or 115% of HSE06's barrier", "all_give_the_reaction_energy_one_sign": true}, "paths": {"HSE06": {"distance_along_it_angstrom": [0.0, 0.25, 0.49, 0.81, 1.07, 1.4, 1.67], "uncorrected_energy_eV": [0.0, 0.03, 0.13, 0.04, 0.01, -0.04, -0.06], "lengths_angstrom": {"Ga21–O213": [2.79, 2.89, 2.88, 2.71, 2.49, 2.16, 2.06], "O104–H261": [1.62, 1.48, 1.19, 1.01, 0.99, 0.97, 0.97], "O213–H261": [1.01, 1.04, 1.24, 1.62, 1.79, 2.02, 2.16]}}, "r²SCAN": {"distance_along_it_angstrom": [0.0, 0.92, 1.49, 2.1, 2.75, 3.44, 4.05], "uncorrected_energy_eV": [0.0, -0.04, 0.06, -0.1, -0.13, -0.13, -0.15], "lengths_angstrom": {"Ga21–O213": [2.67, 2.69, 2.77, 2.25, 2.05, 2.04, 2.03], "O104–H261": [1.63, 1.61, 1.19, 0.99, 0.97, 0.97, 0.97], "O109–Hf147": [2.92, 3.16, 3.21, 3.16, 3.0, 2.77, 2.48], "O213–H261": [1.01, 1.01, 1.25, 1.86, 2.16, 2.2, 2.27]}}}, "hydrogen's_vibrations_in_r²SCAN": {"moving_atoms_with_all_others_held": ["H261"], "harmonic_modes_per_cm": {"start": [1036, 1160, 2701], "top": ["671i", 1326, 1450], "end": [582, 896, 3561]}, "zero_point_energy_to_add_eV": {"barrier": {"H": -0.132, "D": -0.093}, "reverse_barrier": {"H": -0.14, "D": -0.099}, "reaction_energy": {"H": 0.009, "D": 0.006}}}, "electrons_in_HSE06": {"gap of amorphous InGa₃Zn₂O₈, eV": 2.86, "start": {"iao_charges": {"H261": 0.37, "O104": -0.94, "O213": -0.75}}, "top": {"iao_charges": {"H261": 0.36, "O104": -0.86, "O213": -0.79}}, "end": {"iao_charges": {"H261": 0.39, "O104": -0.79, "O213": -0.82}}}, "ends_in_HSE06": {"start": [{"atom": "H261", "bonds_angstrom": {"O213": 1.007}}, {"atom": "O104", "bonds_angstrom": {"Ga19": 1.85, "Zn59": 1.933, "In28": 2.092}, "bond_angles_degrees": [93.4, 111.7, 130.7]}, {"atom": "O213", "bonds_angstrom": {"H261": 1.007, "Ga33": 1.938, "Hf161": 2.204}, "bond_angles_degrees": [101.5, 106.5, 113.1]}], "end": [{"atom": "H261", "bonds_angstrom": {"O104": 0.968}}, {"atom": "O104", "bonds_angstrom": {"H261": 0.968, "Ga19": 1.936, "Zn59": 2.03, "In28": 2.195}, "bond_angles_degrees": [93.0, 100.6, 106.1, 108.3, 115.1, 131.3]}, {"atom": "O213", "bonds_angstrom": {"Ga33": 1.858, "Ga21": 2.064, "Hf161": 2.209}, "bond_angles_degrees": [105.5, 109.4, 129.8]}]}, "near_atoms_in_HSE06_angstrom": {"start": {"H261": [0.25, -0.16, 0.15], "O104": [-1.05, 0.13, -0.77], "O213": [1.13, -0.41, 0.57], "Ga19": [-1.14, -1.7, -0.98], "Ga33": [2.38, 0.51, -0.59], "O209": [1.2, 1.61, -1.42], "Zn59": [-0.45, 1.01, -2.38], "O76": [-1.54, -2.21, 0.74], "Hf161": [1.4, 0.44, 2.58], "O251": [0.47, -2.73, -1.09], "In28": [-2.55, 1.54, -0.41], "O121": [-0.22, -1.16, -2.95], "O63": [-2.87, 0.61, 1.37], "O114": [2.67, 1.53, 0.93], "Ga21": [2.04, -2.98, 0.0], "O85": [1.7, -3.07, 1.73], "O197": [2.97, -2.16, -1.37], "O80": [-2.17, 2.33, -2.42], "O250": [-2.54, -2.34, -2.07], "O132": [-3.95, 0.26, -1.58], "O72": [2.91, -0.71, 3.02]}, "top, those over 0.1 Å from the start": {"H261": [0.0, 0.0, 0.0], "O104": [-0.97, 0.13, -0.68], "O213": [1.06, -0.33, 0.57]}, "end, those over 0.1 Å from the start": {"H261": [-0.34, 0.25, -0.08], "O213": [1.49, -0.71, 0.57], "Hf161": [1.47, 0.31, 2.53], "In28": [-2.69, 1.64, -0.38], "O121": [-0.26, -1.05, -2.89], "Ga21": [1.96, -2.66, 0.09], "O85": [1.66, -3.17, 1.79], "O72": [2.95, -0.82, 3.1]}}, "other_routes_in_r²SCAN": ["Its top lies 0.06 eV over the given one's."], "run_times": ["r²SCAN relaxation in our DFT code (260 atoms): 227 s on 16 vCPUs (AMD EPYC).", "r²SCAN single point with a search for lower states in our DFT code, 4 runs (260 to 261 atoms): 201 to 305 s each on 32 vCPUs (AMD EPYC).", "sketches of the reaction's routes from a model of springs: 6 s on 2 vCPUs (AMD EPYC).", "searches for saddles and their ends with a learned potential, and not DFT (261 atoms): 28 s on one shared H100.", "r²SCAN single point in our DFT code, 4 runs (261 atoms): 95 to 103 s each on 16 vCPUs (AMD EPYC, Intel Xeon).", "r²SCAN relaxation of a reaction's end in our DFT code, 4 runs (261 atoms): 211 to 391 s each on 16 vCPUs (AMD EPYC, Intel Xeon).", "r²SCAN elastic band in our DFT code, 2 runs (261 atoms): 896 to 1,795 s each on 32 vCPUs (AMD EPYC).", "HSE06 relaxation in our DFT code (260 atoms): 405 s on 32 vCPUs (AMD EPYC).", "HSE06 single point with a search for lower states in our DFT code (260 atoms): 1,134 s on 32 vCPUs (AMD EPYC).", "HSE06 relaxation of a reaction's end in our DFT code (261 atoms): 27 s on one H100.", "HSE06 relaxation of a reaction's end in our DFT code (261 atoms): 27 s on one H200.", "HSE06 elastic band in our DFT code (261 atoms): 126 s on one H100.", "HSE06 single point with a search for lower states in our DFT code, 2 runs (261 atoms): 62 to 65 s each on one H100.", "HSE06 single point with a search for lower states in our DFT code (261 atoms): 63 s on one H200.", "HISS single point with a search for lower states in our DFT code, 3 runs (261 atoms): 79 to 114 s each on one H200.", "HISS single point with a search for lower states in our DFT code (260 atoms): 1,857 s on 32 vCPUs (Intel Xeon).", "r²SCAN displacements of hydrogen in our DFT code, 3 runs (261 atoms): 296 to 501 s each on 16 vCPUs (AMD EPYC)."]}